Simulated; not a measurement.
{"subject": "Diffusion of one F adatom on W(100)", "series": ["Adatoms on W(100), in which the adatom changes", "F adatoms on metals' bcc (100) faces, in which the substrate's metal changes"], "substrate": "The cell has W₉₆ and one adatom, in 12.65 × 12.65 Å at 90°, and is 23.4 Å high. It was cut from the bcc crystal (a = 3.162 Å in r²SCAN+rVV10), and its lowest 32 atoms are held. The clean slab was relaxed in each semilocal method, also from one random shake, after which it distorted by up to 0.27 Å in r²SCAN+rVV10 (which lowers the cell by 1.60 eV). Each method keeps its own lowest structure, and the others' began from r²SCAN+rVV10's. No other reconstruction was tried, whatever the real face does.", "method": {"r²SCAN+rVV10": "Plane-wave PAW in the DFT code, with a cutoff of 570 eV (the middle of a smooth one), 3 × 3 k-points centred on Γ, Gaussian smearing of 0.15 eV extrapolated to zero, and a dipole correction. Sites and saddles were run without spin, unless a test of each found a lower magnetic state. Each site and saddle is converged to 0.03 eV/Å on DFT's own forces, and each saddle's DFT curvature along its path is negative or nearly zero, unless a doubt says otherwise. Forces had an SCF tolerance of 1e-6 eV an atom, which is looser than the default. Each energy had the default, and the program's search for lower electronic states. In a magnetic slab that search keeps the order of the slab's moments.", "PBEsol": "Converged in the same way at its own lattice constant (-0.2%), with a cutoff of 510 eV. Its points began at r²SCAN+rVV10's, and it had no search of its own for other sites or paths.", "RPBE": "Converged in the same way at its own lattice constant (+1.1%), with a cutoff of 510 eV. Its points began at r²SCAN+rVV10's, and it had no search of its own for other sites or paths.", "search": "The learned potential PET-MAD-S v1.6.0, corrected to this case's 20 r²SCAN+rVV10 points, proposed the structures. From 9 unlike places it found 3 sites and traced 4 paths between sites. Exchange with the surface's atoms isn't covered. Every energy here is DFT's, but which sites a saddle joins, and the stability of each point in other directions, rest on that corrected potential.", "left_out": "The energies have no zero-point or thermal part, and no spin–orbit coupling. The cell is neutral, and the surface has no defects but those named."}, "known_errors": ["Against 87 measured barriers on flat faces, mostly of metals, r²SCAN+rVV10's median error is 26% (0.08 eV), more often too high than too low, which misses our mark of 20%. Between cases that share an adatom or a substrate and differ by over 0.1 eV, it has the right order in 169 of 186 pairs, with a mean error of 47% of the mean difference. The measurements have errors too, and those of different laboratories sometimes differ severalfold. On the 67 that all three have, the median errors are 25% in r²SCAN+rVV10, 26% in PBEsol and 19% in RPBE.", "Against 26 measured adsorption energies of metal atoms, nearly all on metals, r²SCAN+rVV10's median error is 26% (0.53 eV; always guessing the measured median gives 15%), and it binds too strongly in 21. That misses our mark of 10%.", "A harder search from other starts, begun on another potential, was made for 24 random cases of this sort. It changed none of 31 barriers by over 0.03 eV, and 2 more had a value in only one of the searches. Rearranged structures are only met by chance, and it met one over 0.1 eV below the usual search's lowest in 1 of those cases. In one its lowest site was 1.6 eV (20%) higher.", "In 15 random cases on flat metals, two more layers with a finer k-mesh and more vacuum changed barriers by a mean of 0.01 eV (2% of their mean size) and at most 0.03 eV, and adsorption energies by a mean of 0.04 eV (1% or less of their mean size) and at most 0.14 eV. In 1 case the larger cell gave no barrier. In one more the two cells' lowest sites were unlike structures, 2.8 eV apart.", "In 11 random cases on flat metals, a wider cell changed barriers by a mean of 0.01 eV (3% of their mean size) and at most 0.07 eV, and adsorption energies by a mean of 0.04 eV (1% of their mean size) and at most 0.11 eV. In one more the two cells' lowest sites were unlike structures, 1.1 eV apart."], "meanings": "An adsorption energy is from the clean slab and the free atom, and is negative where the atom binds. A barrier for hopping is the highest saddle on the lowest route that was found from the adatom's lowest site to a copy of it, less that site's energy. A structure counts as rearranged, and not as a site, if an atom of the slab has left its place, or if the adatom lies over 2 Å below where it would touch the slab from above (by covalent radii).", "doubts": ["Some of these results are doubtful; see the notes after them."], "energies_eV": {"barrier for hopping, in the easiest direction": {"r²SCAN+rVV10": 0.112, "PBEsol": 0.132, "RPBE": 0.182}, "barrier for hopping, in any other direction": {"r²SCAN+rVV10": 0.274, "PBEsol": 0.266, "RPBE": 0.394}, "adsorption energy": {"r²SCAN+rVV10": -5.611, "PBEsol": -5.806, "RPBE": -5.291}}, "agreement_between_methods": ["The barrier for hopping spans 0.070 eV among these 3 methods, or 49% of their mean size.", "The adsorption energy spans 0.515 eV among these 3 methods, or 9% of their mean size.", "They agree on the sign of each energy that more than one of them gives."], "rates_per_second": {"about": "At 25, 100, 250 and 400 °C, for crossing one copy of that saddle from the site that its barrier counts from, by transition-state theory with no tunnelling or recrossing. The prefactors haven't been checked against measurements, and an error of 0.1 eV in a barrier changes a rate 49-fold at 25 °C and 5.6-fold at 400 °C.", "hopping, in the easiest direction": {"prefactor": "6.2e12, 7.8e12, 1.1e13, 1.4e13 (assumed to be kT/h, so these rates may be tenfold off or more)", "note": "The barrier is under 3 kT from 250 °C in r²SCAN+rVV10 and PBEsol. The motion is then no longer by separate hops, and the rate is only a scale.", "r²SCAN+rVV10": "7.9e10, 2.4e11, 9.1e11, 2.0e12", "PBEsol": "3.6e10, 1.3e11, 5.8e11, 1.4e12", "RPBE": "5.2e9, 2.7e10, 1.9e11, 6.1e11", "fastest_over_slowest": "15, 8.8, 4.7, 3.3"}, "hopping, in any other direction": {"prefactor": "6.2e12, 7.8e12, 1.1e13, 1.4e13 (assumed to be kT/h, so these rates may be tenfold off or more)", "r²SCAN+rVV10": "1.5e8, 1.5e9, 2.5e10, 1.2e11", "PBEsol": "2.0e8, 2.0e9, 3.0e10, 1.4e11", "RPBE": "1.4e6, 3.7e7, 1.7e9, 1.6e10", "fastest_over_slowest": "1.5e2, 54, 17, 9.1"}}, "routes_in_r²SCAN+rVV10": {"barrier for hopping, in the easiest direction": "On the corrected potential the route has 4 moves, of 1.5, 1.5, 1.6 and 1.5 Å, and advances by (-3.2, -3.1) Å.", "barrier for hopping, in any other direction": "On the corrected potential the route has 4 moves, of 1.5, 1.5, 1.7 and 1.7 Å, and advances by (3.2, -3.2) Å."}, "sites_and_saddles_in_r²SCAN+rVV10": {"lowest site": {"place": "a bridge", "nearest_neighbours_A": "2 W at 2.13", "height_over_the_clean_slab's_outermost_atom_A": 1.69, "most_displaced_atom_of_the_slab": "W, by 0.07 Å", "adatom's_Bader_charge_e": -0.74, "adatom's_Hirshfeld_moment_muB": 0.0, "cell's_moment_muB": 0.43, "change_in_the_work_function_eV": 0.03, "atoms_around_the_adatom_A": "F 0.00 0.00 0.00; W 0.17 1.35 -1.63; W -0.17 -1.35 -1.63; W 1.60 -0.01 -3.18; W -1.60 0.01 -3.18; W 3.01 1.79 -1.70; W -3.01 -1.79 -1.70; W 3.37 -1.77 -1.69; W -3.37 1.77 -1.69"}, "saddle of the hop in the easiest direction": {"energy_over_the_lowest_site_eV": 0.112, "place": "0.6 Å from a bridge", "nearest_neighbours_A": "1 W at 1.94", "height_over_the_clean_slab's_outermost_atom_A": 1.84, "most_displaced_atom_of_the_slab": "W, by 0.10 Å", "adatom's_Bader_charge_e": -0.72, "adatom's_Hirshfeld_moment_muB": 0.0, "cell's_moment_muB": 0.53, "change_in_the_work_function_eV": 0.07, "adatom's_rough_share_of_the_motion_along_the_path": 0.92, "atoms_around_the_adatom_A": "F 0.00 0.00 0.00; W 0.25 0.80 -1.75; W -0.09 -1.99 -1.84; W -1.51 -0.54 -3.31; W 1.69 -0.56 -3.31; W 3.10 1.24 -1.86; W -3.29 1.22 -1.84; W -2.95 -2.34 -1.84"}, "saddle of the hop in another direction": {"energy_over_the_lowest_site_eV": 0.274, "place": "0.3 Å from a bridge", "nearest_neighbours_A": "1 W at 1.99", "height_over_the_clean_slab's_outermost_atom_A": 1.59, "most_displaced_atom_of_the_slab": "W, by 0.21 Å", "adatom's_Bader_charge_e": -0.75, "adatom's_Hirshfeld_moment_muB": 0.0, "change_in_the_work_function_eV": 0.02, "adatom's_rough_share_of_the_motion_along_the_path": 0.9, "atoms_around_the_adatom_A": "F 0.00 0.00 0.00; W -0.16 1.26 -1.53; W 0.12 -2.00 -1.56; W 1.56 -0.29 -3.08; W -1.60 -0.33 -3.08; W -3.04 1.09 -1.62; W 3.01 -1.70 -1.61; W 3.39 1.12 -1.59; W -3.41 -1.74 -1.60"}, "other site 1": {"energy_over_the_lowest_site_eV": 0.021, "place": "0.2 Å from the site atop an atom", "nearest_neighbours_A": "1 W at 1.89", "height_over_the_clean_slab's_outermost_atom_A": 2.0, "most_displaced_atom_of_the_slab": "W, by 0.12 Å", "adatom's_Bader_charge_e": -0.69, "adatom's_Hirshfeld_moment_muB": 0.0, "cell's_moment_muB": 6.99, "change_in_the_work_function_eV": 0.09, "atoms_around_the_adatom_A": "F 0.00 0.00 0.00; W -0.11 0.11 -1.88; W -2.97 -0.24 -2.02; W 0.24 2.97 -2.02; W 0.23 -3.45 -2.00; W 3.45 -0.23 -2.00; W -1.55 1.55 -3.47; W -1.50 -1.65 -3.46; W 1.65 1.50 -3.46; W 1.60 -1.60 -3.45"}, "other site 2": {"energy_over_the_lowest_site_eV": 0.246, "place": "a bridge", "nearest_neighbours_A": "1 W at 2.15, 1 W at 2.16", "height_over_the_clean_slab's_outermost_atom_A": 1.48, "most_displaced_atom_of_the_slab": "W, by 0.18 Å", "adatom's_Bader_charge_e": -0.76, "adatom's_Hirshfeld_moment_muB": 0.0, "cell's_moment_muB": 0.13, "change_in_the_work_function_eV": -0.01, "atoms_around_the_adatom_A": "F 0.00 0.00 0.00; W -1.60 0.13 -1.44; W 1.60 -0.13 -1.44; W 0.03 1.58 -2.99; W -0.02 -1.58 -2.99; W -1.39 3.03 -1.51; W 1.39 -3.03 -1.51; W 1.44 3.41 -1.49; W -1.43 -3.41 -1.49"}}, "clean_surface": {"work_function_eV": {"r²SCAN+rVV10": 4.43, "PBEsol": 4.42, "RPBE": 4.17}, "top_layer's_d_band_centre_from_the_Fermi_level_eV": {"r²SCAN+rVV10": {"W": 0.11}}, "largest_Hirshfeld_moment_of_an_atom_muB": {"r²SCAN+rVV10": 0.46, "PBEsol": 0.0, "RPBE": 0.0}}, "free_atom": {"moment_muB": {"r²SCAN+rVV10": 1.0, "PBEsol": 1.0, "RPBE": 1.0}}, "notes_on_the_results": {"doubts": ["For the clean slab, the program warned in r²SCAN+rVV10 that a lower electronic state was seen but not reached.", "For the clean slab, the program warned in r²SCAN+rVV10 of saddle point.", "The clean slab is magnetic in r²SCAN+rVV10 (up to 0.46 μB on an atom), but not in PBEsol and RPBE. That magnetism may be an error of the functional, which its values then carry."]}, "run_times": ["r²SCAN+rVV10 relaxation of a bulk metal in the DFT code (1 atoms): 9 s on 8 vCPUs (AMD EPYC).", "r²SCAN+rVV10 relaxation of a clean slab (96 atoms): 1,709 s on 16 vCPUs (AMD EPYC).", "search for sites and paths on the learned potential PET-MAD-S v1.6.0 (97 atoms): 169 s on 8 vCPUs (AMD EPYC).", "r²SCAN+rVV10 single points that steer the search in the DFT code, 4 runs (97 atoms): 147 to 773 s each on 16 vCPUs (AMD EPYC 9755, Intel Xeon, Intel Xeon 6975P-C).", "search for sites and paths on the learned potential PET-MAD-S v1.6.0, corrected to the DFT points so far, 5 runs (97 atoms): 135 to 279 s each on 8 vCPUs (AMD EPYC).", "convergence of a site or saddle in the DFT code, with no result as it ran out of memory, 4 runs: 872 to 1,661 s each on 16 vCPUs (AMD EPYC, Intel Xeon).", "r²SCAN+rVV10 points that settle a minimum, and its search for lower states, in the DFT code, 3 runs (97 atoms): 5,267 to 10,548 s each on 32 vCPUs (AMD EPYC, Intel Xeon).", "r²SCAN+rVV10 points that settle a saddle, and its search for lower states, in the DFT code (97 atoms): 18,503 s on 16 vCPUs (Intel Xeon).", "r²SCAN+rVV10 points that settle a saddle, and its search for lower states, in the DFT code (97 atoms): 6,625 s on 32 vCPUs (Intel Xeon).", "single point of the clean slab, with no result as it ran out of memory: 5,068 s on 16 vCPUs (Intel Xeon).", "r²SCAN+rVV10 single point of a clean slab, with the search for lower states, in the DFT code (96 atoms): 11,080 s on 32 vCPUs (AMD EPYC 9755).", "r²SCAN+rVV10 states of a free atom in the DFT code (1 atoms): 36 s on 8 vCPUs (AMD EPYC).", "r²SCAN+rVV10 single points for the adatom's vibrations in the DFT code, 3 runs (97 atoms): 2,486 to 6,127 s each on 16 vCPUs (AMD EPYC).", "PBEsol relaxation of a bulk metal in the DFT code (1 atoms): 8 s on 8 vCPUs (AMD EPYC).", "PBEsol relaxation of a clean slab, 2 runs (96 atoms): 51 to 537 s each on 16 vCPUs (AMD EPYC).", "PBEsol single point of a clean slab, with the search for lower states, in the DFT code (96 atoms): 2,981 s on 16 vCPUs (Intel Xeon).", "PBEsol states of a free atom in the DFT code (1 atoms): 11 s on 8 vCPUs (AMD EPYC).", "PBEsol points that settle a minimum, and its search for lower states, in the DFT code, 3 runs (97 atoms): 801 to 1,356 s each on 16 vCPUs (AMD EPYC, Intel Xeon).", "PBEsol points that settle a saddle, and its search for lower states, in the DFT code, 2 runs (97 atoms): 1,187 to 1,544 s each on 16 vCPUs (Intel Xeon).", "RPBE relaxation of a bulk metal in the DFT code (1 atoms): 7 s on 8 vCPUs (AMD EPYC).", "RPBE relaxation of a clean slab, 2 runs (96 atoms): 40 to 506 s each on 16 vCPUs (AMD EPYC).", "RPBE single point of a clean slab, with the search for lower states, in the DFT code (96 atoms): 1,370 s on 16 vCPUs (AMD EPYC 9755).", "RPBE states of a free atom in the DFT code (1 atoms): 22 s on 8 vCPUs (AMD EPYC 9755).", "RPBE points that settle a minimum, and its search for lower states, in the DFT code, 3 runs (97 atoms): 706 to 1,515 s each on 16 vCPUs (AMD EPYC, Intel Xeon).", "RPBE points that settle a saddle, and its search for lower states, in the DFT code, 2 runs (97 atoms): 1,024 to 1,338 s each on 16 vCPUs (AMD EPYC, Intel Xeon)."]}